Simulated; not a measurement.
{"formula": "In2CrTiF8", "space_group": "P-1", "property": "relaxed structure and formation energy", "method": {"name": "r²SCAN+U+rVV10 (U = 1 eV on Cr and 1.4 eV on Ti)", "program": "dft", "known_error": "On oxides and halides with a U in our tests, it missed measured formation enthalpies by 0.03 eV per atom and volumes by 2% on average; but in 131 F-rich crystals, r²SCAN+rVV10, mostly without a U, made every volume smaller than the measured one, by 6% on average. Its competing phases and elements may have used any of our builds. Put on one zero, their energies agreed within 0.13 meV per atom in nine of ten, but about one magnetic run in fifty ended in another state."}, "notes": ["The hull is built from a list of measured and predicted phases of these elements, in the same method. Most of those were relaxed by a learned potential and then loosely by DFT, which in a few left the potential's cell as it was.", "The energies of the metals with a U, and of O₂, F₂ and Cl₂, each have a shift that is fitted to measured formation enthalpies.", "In our tests on fluorides of Cr and Co, the method favoured the metal's higher valence by about 0.2 eV per metal atom, which bears on the energy above the hull.", "A label such as F1 counts that element's sites, in the structure's order.", "The formation energy is relative to fcc In, Cr's fitted energy, Ti's fitted energy and F₂'s fitted energy.", "Our list of phases has no other structure of this formula, so none was compared.", "Its gap is called direct or indirect in the zone of the magnetic cell, which is twice as large as the crystal's primitive cell and folds its bands.", "In our tests on five chlorides and bromides, the gap in r²SCAN with a U was up to 1.5 eV too narrow. We have tested no fluoride, whose gap may be several eV too narrow.", "r²SCAN+U+rVV10 can choose the wrong magnetic order, or give one to a crystal that really has none."], "caution": "Some of these results are doubtful; see the notes after them.", "structure": {"cell": {"a": 5.033, "b": 7.09, "c": 5.421, "alpha": 106.63, "beta": 89.7, "gamma": 111.28}, "sites": [["In", "2i", 0.2744, 0.4983, 0.2421], ["Cr", "1d", 0.5, 0, 0], ["Ti", "1b", 0, 0, 0.5], ["F", "2i", 0.2162, 0.7213, 0.9373], ["F", "2i", -0.0047, 0.7203, 0.4334], ["F", "2i", 0.3666, 0.0867, 0.3315], ["F", "2i", 0.2366, 0.0831, 0.8422]], "relaxed_in": "r²SCAN+U+rVV10 (U = 1 eV on Cr and 1.4 eV on Ti)", "before_relaxation": {"source": "a calculated one from the Alexandria database", "space_group": "P-1", "cell": {"a": 5.179, "b": 6.538, "c": 6.591, "alpha": 94.92, "beta": 98.43, "gamma": 96.93}, "sites": [["In", "2i", 0.3285, 0.5351, 0.2312], ["Cr", "1a", 0, 0, 0], ["Ti", "1b", 0, 0, 0.5], ["F", "2i", 0.0732, 0.7094, 0.9905], ["F", "2i", 0.0992, 0.7323, 0.4827], ["F", "2i", 0.2147, 0.0731, 0.2931], ["F", "2i", 0.2747, 0.0896, 0.721]]}}, "values": {"formation_energy_eV_per_atom": -2.871, "energy_above_hull_meV_per_atom": 0, "band_gap_eV": 1.77, "gap_is_direct": true, "least_direct_gap_eV": 1.77, "density_g_per_cm3": 4.66, "volume_Å3_per_atom": 14.31, "magnetic_order": "antiferromagnetic", "kind_of_order_is_decided_in_this_method": true, "net_moment_μB_per_formula_unit": 0.0, "dimensions_of_bonding": 3, "is_polar": false, "nearest_neighbours_Å": {"Ti–F": 1.9, "Cr–F": 1.91, "In–F": 2.42}, "neighbours": {"In": "4 F at 2.42 to 2.71 Å [InF₄, all to one side, with angles of 68 to 144°; 2 more F at 3.06 to 3.09 Å]", "Cr": "6 F (2 at 1.91, 2 at 1.92 and 2 at 1.93 Å) [CrF₆ octahedron]", "Ti": "6 F (2 at 1.90 and 4 at 2.02 Å) [TiF₆ octahedron]", "F1": "1 Cr at 1.91 Å and 2 In at 2.42 and 2.67 Å", "F2": "1 Ti at 1.90 Å and 2 In at 2.49 and 2.71 Å", "F3 and F4": "1 Cr at 1.92 to 1.93 Å and 1 Ti at 2.02 Å (Cr–F–Ti 138 to 140°)"}, "shortest_distances_of_other_pairs_Å": {"In–In": 3.46, "Cr–Ti": 3.69, "In–Cr": 3.92, "In–Ti": 3.95}, "lowest_mixture_of_other_formulas": [{"formula": "CrTiF6", "space_group": "P-1", "share_of_atoms": 0.667, "formation_energy_eV_per_atom": -3.364, "structure_is_from": "our own calculations"}, {"formula": "InF3", "space_group": "Pnma", "share_of_atoms": 0.222, "formation_energy_eV_per_atom": -2.819, "structure_is_by_analogy": true}, {"formula": "In", "share_of_atoms": 0.111}], "energy_above_that_mixture_meV_per_atom": -3}, "notes_on_the_results": {"notes": ["DFT reaches this structure both by itself and after a learned potential has taken the relaxation's first steps. No distortion of lower symmetry was looked for, except any that an order of spins or orbitals brings, so the crystal may be unstable against one.", "Through its 4 F, In shares edges with 2 In, and corners with 2 Cr and 2 Ti. Through its 6 F, Cr shares corners with 4 In and 4 Ti. Through its 6 F, Ti shares corners with 4 In and 4 Cr.", "The crystal's strongest bonds, judged by their lengths, formed layers before its relaxation, and now form a three-dimensional network. A bond that joins them, Cr–F, has shortened from 4.07 to 1.92 Å.", "The InF₃ in the mixture lies 9 meV per atom below a measured form, which is in space group R-3c (COD 1535574).", "Occupations of the d shells' natural orbitals, out of 1 for each spin, with U = 1 eV on Cr and 1.4 eV on Ti: Cr, majority 0.98 × 2, 0.97, 0.26, 0.23 and minority 0.20, 0.18, 0.09, 0.08 × 2; Ti, majority 0.98, 0.21, 0.15, 0.11, 0.10 and minority 0.19, 0.15, 0.09 × 2, 0.06.", "The electrons with a U may settle in several states, and this is the lowest that a search found in this cell."]}, "run_times": {"relaxation_and_ground_state": ["The learned potential PET-OMat, first guess at the structure, which DFT may not use (12 atoms): 8 s on 4 vCPUs (AMD EPYC).", "r²SCAN+U+rVV10 single point, 13 runs (spin-polarised): from 8 s (12 atoms, 45 k-points) to 38 s (24 atoms, 80 k-points, light settings) on 16 vCPUs (AMD EPYC), summing to 3.6 min.", "r²SCAN+U+rVV10 single point (12 atoms, 72 k-points, light settings): 13 s on 4 vCPUs (AMD EPYC).", "r²SCAN+U+rVV10 search for the lowest filling of the orbitals, 3 runs (spin-polarised, light settings): from 14 s (12 atoms, 12 k-points) to 29 s (24 atoms, 8 k-points) on 4 vCPUs (AMD EPYC), summing to 57 s.", "r²SCAN+U+rVV10 relaxation, 4 runs (12 atoms, spin-polarised): from 9 s (36 k-points, 2 steps) to 56 s (45 k-points, 26 steps) on 16 vCPUs (AMD EPYC), summing to 2.1 min.", "r²SCAN+U+rVV10 single point, 18 runs (spin-polarised, light settings): from 12 s (12 atoms, 72 k-points) to 42 s (24 atoms, 36 k-points) on 16 vCPUs (AMD EPYC), summing to 6.3 min.", "r²SCAN+U+rVV10 relaxation, 3 runs (spin-polarised): from 96 s (12 atoms, 240 k-points, 2 steps) to 2.8 min (24 atoms, 120 k-points, 4 steps) on 16 vCPUs (AMD EPYC), summing to 6.2 min.", "r²SCAN+U+rVV10 single point with band energies, 2 runs (24 atoms, 120 k-points, spin-polarised): 19 s (bands at 7 k-points) and 47 s (bands at 139 k-points) on 16 vCPUs (AMD EPYC).", "Together these used 5.2 vCPU-hours."]}}